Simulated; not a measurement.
{"formula": "Sr2LaRhO6", "space_group": "P2_1/c", "property": "dielectric response", "method": {"name": "PBEsol+U (U = 3.5 eV on Rh) perturbation theory, at 0 K, in its magnetic order", "program": "dft", "known_error": "In our tests of PBEsol on magnetic insulators, nearly all with a U, the electronic permittivity was typically 17% above the measured one (17 crystals, whose mean errors ran from 5 to 40%), and the static one typically 15% off, mostly too high, and at worst by about 43% (19, many measured at room temperature), but no tested crystal had a moment on a 4d or 5d metal."}, "notes": ["HSE06, or a U, can also open a gap in a crystal that is really a metal, and an insulator's response then doesn't apply to it.", "The indices and the reflectance, at normal incidence, hold well below the gap and above the vibrations, and the polarisability is by Clausius and Mossotti's relation. A single permittivity is a mean over directions, and the single index and the reflectance follow from the mean electronic permittivity. The principal indices are listed lowest first, and the birefringence is their spread.", "Tensors have x along a and y in the plane of a and b, and a Born tensor is that of the atom at its site's listed position, with a row for each direction of the field. An element's sites are numbered in the structure's order.", "The listed frequencies are harmonic, at Γ and transverse, with each degenerate set given once. Stability away from Γ wasn't calculated.", "The remaining notes are on the crystal's structure and ground state.", "Without a U, r²SCAN can turn an insulating oxide or halide with moments into a metal.", "r²SCAN can give a metal moments that are too large, or that the real one lacks, and can choose the wrong order."], "caution": "Some of these results are doubtful; see the notes after them.", "structure": {"cell": {"a": 5.871, "b": 5.978, "c": 10.086, "beta": 124.35}, "sites": [["Sr", "4e", 0.2674, 0.0465, 0.7521], ["La", "2a", 0, 0, 0], ["Rh", "2d", 0.5, 0, 0.5], ["O", "4e", 0.1845, 0.0287, 0.2765], ["O", "4e", 0.2812, 0.6898, 0.0471], ["O", "4e", 0.3694, 0.2314, 0.0531]], "relaxed_in": "r²SCAN", "starting_structure": "a calculated one from the Alexandria database"}, "values": {"static_permittivity": 30.8, "electronic_permittivity": 12.2, "ionic_permittivity": 18.6, "refractive_index": 3.5, "principal_refractive_indices": [3.223, 3.444, 3.803], "birefringence": 0.58, "reflectance_below_the_gap": 0.308, "electronic_polarisability_Å3_per_formula_unit": 27.1, "static_permittivity_tensor": [[25.4, 0, -0.2], [0, 27.6, 0], [-0.2, 0, 39.6]], "electronic_permittivity_tensor": [[11.2, 0, -1.6], [0, 11.9, 0], [-1.6, 0, 13.6]], "born_charges_e": [{"site": "Sr", "mean": 2.54, "tensor": [[2.46, -0.07, -0.18], [-0.15, 2.57, 0.09], [0.12, 0.33, 2.6]]}, {"site": "La", "mean": 5.48, "tensor": [[5.29, -0.6, 1.05], [0.25, 5.39, -0.07], [-0.66, 0.45, 5.75]]}, {"site": "Rh", "mean": 6.15, "tensor": [[5.62, -0.32, 0.06], [0.19, 5.81, -0.22], [0.48, 0.06, 7.02]]}, {"site": "O1", "mean": -2.93, "tensor": [[-1.88, 0, -0.47], [-0.11, -1.62, 0.19], [-0.5, 0.12, -5.3]]}, {"site": "O2", "mean": -2.73, "tensor": [[-3.26, 1.78, -0.06], [1.74, -3.1, -0.1], [0.25, -0.37, -1.82]]}, {"site": "O3", "mean": -2.69, "tensor": [[-2.77, -1.62, 0.16], [-1.74, -3.45, 0.38], [0.23, 0.63, -1.86]]}], "infrared_active_frequencies_cm-1": [66, 79, 86, 107, 116, 124, 127, 147, 149, 164, 167, 182, 191, 204, 210, 240, 263, 267, 292, 300, 323, 340, 349, 368, 373, 373, 392, 471, 480, 500, 503, 510, 543], "permittivity_that_each_adds": [0.01, 0.46, 0.05, 0.02, 0.95, 0.16, 0.81, 0.72, 0.25, 3.97, 1.57, 1.54, 1.02, 0.5, 0.04, 0.04, 0.05, 0.33, 0.02, 0.16, 0.27, 0.52, 0.3, 0.38, 0.04, 0.16, 0.02, 0.66, 1.29, 0.8, 0.23, 1.26, 0.0], "other_optical_frequencies_cm-1": [89, 104, 115, 118, 128, 140, 164, 174, 178, 182, 227, 253, 309, 323, 343, 358, 365, 393, 434, 524, 527, 607, 629, 678], "highest_polar_longitudinal_frequency_cm-1": 614}, "ground_state": {"method": "r²SCAN", "program": "dft", "energy_above_hull_meV_per_atom": 47, "magnetic_order": "ferromagnetic"}, "notes_on_the_results": {"notes": ["In r²SCAN the gap is under 0.3 eV, so the crystal was relaxed again in PBEsol+U, with a U of 3.5 eV on Rh. These results are for that crystal, and the structure that is given is the one from which it began. The new cell is 1.7% smaller, and its gap on the k-mesh is 0.17 eV.", "The k-mesh may be coarse for the vibrations. It wasn't refined further, since a small error in their forces would change the static permittivity by under 4%.", "The least direct gap is only 0.32 eV in PBEsol+U, whose gaps are usually too narrow, so the electronic permittivity and the figures that grow with it may be too large. In our tests r²SCAN's ε∞ was 7% above measurement in GaAs, but 29% in Cu₂O, whose band edge has d states.", "Of the 18.6 that the ions add to the mean permittivity, 3.97 comes from the vibration at 164 cm⁻¹ (kinetic energy 45% La, 30% O and 21% Rh), 1.57 from that at 167 cm⁻¹ (38% O, 30% Rh and 29% La) and 1.54 from that at 182 cm⁻¹ (52% La, 24% O, 12% Sr and 11% Rh). The lowest vibration that adds 0.1 or more is at 79 cm⁻¹ (57% La and 26% Sr), and adds 0.46. The polar vibrations' mean frequency, weighted by what each adds and taken over inverse squares, is 178 cm⁻¹.", "The lowest optical vibration's kinetic energy is 44% Sr, 28% La, 14% O and 14% Rh, and the highest one's 100% O.", "The crystal has no gap in r²SCAN, and a separate run found one of 1.14 eV in HSE06.", "With so narrow a gap the electronic permittivity can be far off.", "The structure's symmetry forbids piezoelectricity.", "A separate calculation in HSE06, on the structure that is given, gave a mean electronic permittivity of 5.76. HSE06 was usually the nearer to measurement in our tests on magnets, so this record's electronic permittivity and indices may be too high by more than its known error says. But with so narrow a gap HSE06's can be far off too.", "The remaining notes are on the crystal's structure and ground state.", "The ground state leaves out spin–orbit coupling, which is strong on Rh, and can change or remove the moments, and with them the order and any gap."]}, "run_times": {"this_property": ["PBEsol+U single point, 12 runs (20 atoms, spin-polarised): from 25 s (24 k-points, light settings) to 45 s (36 k-points) on 4 vCPUs (Intel Xeon), summing to 6.7 min.", "PBEsol+U single point, 2 runs (20 atoms, spin-polarised): 20 s (140 k-points) and 29 s (192 k-points) on 16 vCPUs (Intel Xeon).", "PBEsol+U search for the lowest filling of the orbitals, 2 runs (20 atoms, 8 k-points, spin-polarised, light settings): 25 s to 12 min each on 4 vCPUs (Intel Xeon).", "PBEsol+U relaxation (20 atoms, 72 k-points, spin-polarised, 14 steps): 57 s on 16 vCPUs (Intel Xeon).", "PBEsol+U single point with band energies, 3 runs (20 atoms, 140 k-points, spin-polarised): from 23 s (bands at 15 k-points) to 34 s (bands at 162 k-points) on 16 vCPUs (Intel Xeon), summing to 89 s.", "PBEsol+U DFPT Γ-point phonons, permittivity and Born charges with their ground state (20 atoms, 140 k-points, 384-point k-mesh for the density and further k-points of its own for the field's response, spin-polarised): 6.1 min on 32 vCPUs (AMD EPYC).", "Together these used 5.4 vCPU-hours."]}}